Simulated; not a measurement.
{"formula": "Co2Rh9Pt", "space_group": "P4/mmm", "property": "relaxed structure and formation energy", "method": {"name": "r²SCAN", "program": "dft", "known_error": "On magnetic metals in our tests, it missed measured formation enthalpies by 0.08 eV per atom and volumes by 2% on average. Its competing phases and elements may have used any of our builds. Put on one zero, their energies agreed within 0.13 meV per atom in nine of ten, but about one magnetic run in fifty ended in another state."}, "notes": ["A learned potential took the relaxation's first steps, and DFT finished it. No distortion of lower symmetry was looked for, except any that an order of spins or orbitals brings, so the crystal may be unstable against one.", "The values with spin–orbit coupling rest on a further run, with no atom moved and the spins started along c. All the others leave it out.", "The hull is built from a list of measured and predicted phases of these elements, in the same method. Most of those were relaxed by a learned potential and then loosely by DFT, which in a few left the potential's cell as it was.", "In our tests the cohesive energies of 22 transition metals missed by 0.4 eV per atom on average, and a compound carries its elements' errors in proportion.", "The states at the Fermi level are averaged over about 0.1 eV.", "A label such as Rh1 counts that element's sites, in the structure's order.", "The formation energy is relative to ferromagnetic fcc Co (lower in r²SCAN than its usual form), fcc Rh and fcc Pt.", "Our list of phases has no other structure of this formula, so none was compared.", "r²SCAN puts the magnetic metals Cr, Fe and Co too low in energy beside many of their compounds, so one that has been made can seem unstable, most of all where that element is among its competing phases. In our tests, the formation energies of CoSb, Co₂P, Zr₂Co, HfCo₂, FeGe, FeSi and Cr₃Si lay about 0.1 to 0.2 eV per atom above measured ones, but those of Pt's alloys with Cr or Fe (CrPt₃, FePt, FePt₃ and Fe₃Pt) lay about as far below.", "r²SCAN can give a metal moments that are too large, or that the real one lacks, and can choose the wrong order."], "values": {"formation_energy_eV_per_atom": 0.009, "energy_above_hull_meV_per_atom": 40, "cohesive_energy_eV_per_atom": 5.33, "band_gap_eV": 0.0, "states_at_fermi_level_per_eV_per_atom": 1.14, "unenhanced_sommerfeld_coefficient_mJ_per_K2_per_mol_of_atoms": 2.68, "density_g_per_cm3": 12.65, "volume_Å3_per_atom": 13.55, "magnetic_order": "antiferromagnetic", "kind_of_order_is_decided_in_this_method": true, "net_moment_μB_per_formula_unit": 0.0, "formation_energy_with_spin_orbit_eV_per_atom": 0.008, "band_gap_with_spin_orbit_eV": 0.0, "states_at_fermi_level_with_spin_orbit_per_eV_per_atom": 1.13, "dimensions_of_bonding": 3, "is_polar": false, "nearest_neighbours_Å": {"Co–Rh": 2.63, "Rh–Rh": 2.64, "Rh–Pt": 2.68}, "neighbours": {"Co": "12 Rh (4 at 2.63, 4 at 2.66 and 4 at 2.68 Å) [cuboctahedron]", "Rh1": "4 Pt at 2.68 Å and 8 Rh at 2.73 Å [cuboctahedron]", "Rh2": "8 Rh (4 at 2.65 and 4 at 2.68 Å) and 4 Co at 2.66 Å [cuboctahedron]", "Rh3": "8 Rh (4 at 2.64 and 4 at 2.65 Å) and 4 Co at 2.68 Å [cuboctahedron]", "Rh4": "2 Co at 2.63 Å, 8 Rh (2 at 2.64, 4 at 2.68 and 2 at 2.73 Å) and 2 Pt at 2.73 Å [cuboctahedron]", "Pt": "12 Rh (4 at 2.68 and 8 at 2.73 Å) [cuboctahedron]"}, "shortest_distances_of_other_pairs_Å": {"Co–Co": 3.72, "Co–Pt": 3.79, "Pt–Pt": 3.8}, "lowest_mixture_of_other_formulas": [{"formula": "Rh", "share_of_atoms": 0.75}, {"formula": "Co3Pt", "space_group": "P6_3/mmc", "share_of_atoms": 0.2, "formation_energy_eV_per_atom": -0.117, "structure_is_from": "the Materials Project"}, {"formula": "CoPt2", "space_group": "I4/mmm", "share_of_atoms": 0.05, "formation_energy_eV_per_atom": -0.152, "structure_is_from": "Alexandria"}], "energy_above_that_mixture_meV_per_atom": 40}, "structure": {"cell": {"a": 3.796, "c": 11.287}, "sites": [["Co", "2g", 0, 0, 0.3354], ["Rh", "1c", 0.5, 0.5, 0], ["Rh", "2e", 0, 0.5, 0.5], ["Rh", "2h", 0.5, 0.5, 0.3359], ["Rh", "4i", 0, 0.5, 0.1737], ["Pt", "1a", 0, 0, 0]], "relaxed_in": "r²SCAN", "before_relaxation": {"source": "a calculated one from the Alexandria database", "space_group": "P4/mmm", "cell": {"a": 3.822, "c": 11.413}, "sites": [["Co", "2g", 0, 0, 0.3339], ["Rh", "1c", 0.5, 0.5, 0], ["Rh", "2e", 0, 0.5, 0.5], ["Rh", "2h", 0.5, 0.5, 0.3359], ["Rh", "4i", 0, 0.5, 0.1731], ["Pt", "1a", 0, 0, 0]]}}, "run_times": {"relaxation_and_ground_state": ["The learned potential PET-OMat, first guess at the structure, which DFT may not use (12 atoms): 5 s on 4 vCPUs (AMD EPYC).", "r²SCAN single point, 5 runs (12 atoms): from 19 s (50 k-points, spin-polarised) to 69 s (288 k-points, spin-polarised, light settings) on 4 vCPUs (Intel Xeon), summing to 2.6 min.", "r²SCAN single point, 13 runs (spin-polarised): from 14 s (12 atoms, 486 k-points) to 44 s (24 atoms, 324 k-points) on 16 vCPUs, summing to 5.0 min.", "r²SCAN relaxation, 4 runs (spin-polarised, 4 steps): from 14 s (12 atoms, 256 k-points) to 45 s (24 atoms, 324 k-points) on 16 vCPUs, summing to 1.9 min.", "r²SCAN single point with band energies (24 atoms, 324 k-points, bands at 77 k-points, spin-polarised): 78 s on 16 vCPUs (Intel Xeon).", "r²SCAN single point with density of states (24 atoms, 98 k-points, 784-point k-mesh for the density of states, spin-polarised): 33 s on 16 vCPUs (AMD EPYC).", "r²SCAN+SOC single point with density of states (24 atoms, 98 k-points, 784-point k-mesh for the density of states): 7.6 min on 16 vCPUs (Intel Xeon).", "Together these used 4.5 vCPU-hours."]}}